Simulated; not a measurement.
{"material": "amorphous SiO₂/largely crystalline HfO₂ with an oxide layer of 75% Nb and 25% B", "family": "dipole layers between amorphous silica and largely crystalline hafnia", "design": {"dopant": "Nb", "codopant": "B", "share": 25}, "added_cations_1e14_per_cm2": {"B": 1.81, "Nb": 5.44}, "method": "Learned potentials made this structure. NEP89 quenched the two films, and PET-MAD relaxed them, and then, with every mass set to 25 u, melted the middle of the stack at 5000 K, held it at 3200 K for 4.5 ps, cooled it to 1400 K in 9 ps and then to 100 K, and relaxed it. r²SCAN at 500 eV (PAW, Γ point, dipole correction) then relaxed it for up to 12 steps, towards 0.12 eV/Å. Atoms tagged 0 stayed where the potentials put them, and those tagged 2 moved as one body. The undoped stacks' and crystalline oxides' values were calculated beforehand in the DFT code, with the same PAW files. A threshold shift is the vacuum step of a blank, which is the same stack with a layer of HfO₂, less this stack's.", "check_against_measurements": "This method missed its check: for six elements, differences between mean shifts were 0.32 V off, where 0.25 was allowed and predicting no change gives 0.44. That supports a large change's direction, and not its size. The other quantities are unchecked. No measured shift was compared for B. No measured shift was compared for Nb.", "limits": "There is no silicon channel, gate metal or fixed charge, and the layer was put at the interface by hand. The potentials have no explicit long-range electrostatics. PET-MAD's energies favour large dipoles more than r²SCAN's do, so it probably exaggerates differences between layers. The slab's free faces can set its gap. The melt's height is fixed by an assumed volume for each oxide, which the added thickness mostly repeats.", "note": "This is one small glass. Its step scatters from glass to glass by 0.6 to 1.2 V, depending on the layer, so only the mean of many is a prediction. A state's shares are as the DFT code divides it among the atoms, and another division would give other shares.", "zero_of_the_shifts": "The blank only adds HfO₂ to HfO₂, which should shift nothing, yet its vacuum step lies 0.26 ± 0.05 V from that of the stack with no layer, for an unknown cause. So the zero of these shifts is unsure by about that much, and those from the blank were mostly more negative than the measured ones. This layer's mean shift is negative from the blank and positive from the stack with no layer, so the calculation doesn't show which way it moves a threshold.", "threshold_shift_of_all_cells_V": {"mean": -0.247, "standard_error": 0.063, "cells": 122, "mean_from_the_stack_with_no_layer": 0.011}, "r2SCAN": {"vacuum_step_hafnia_less_silica_eV": -0.53, "slab_gap_eV": 3.115, "highest_filled_state_shares": {"O": 0.95, "Si": 0.0, "Hf": 0.05, "B": 0.0, "Nb": 0.0}, "lowest_empty_state_shares": {"O": 0.31, "Si": 0.01, "Hf": 0.04, "B": 0.0, "Nb": 0.65}, "threshold_shift_V": -0.446, "largest_force_left_eV_per_angstrom": 0.193, "dopants": {"B": {"effective_coordination_number": 2.94, "oxygen_bond_angstrom": 1.367, "share_of_its_oxygens_on_Si": 0.4, "share_of_its_oxygens_on_Hf": 0.6}, "Nb": {"effective_coordination_number": 4.71, "oxygen_bond_angstrom": 1.926, "share_of_its_oxygens_on_Si": 0.23, "share_of_its_oxygens_on_Hf": 0.62}}, "Si_O_Si_bridges": 44, "oxygens_on_one_Si": 8, "O_O_bonds": 0}, "structure_from_the_learned_potentials": {"cell_angstrom": [10.5, 10.5, 30.0], "elements": "O O O O O O Si O Si Si Si O O O O O Si Si Si O O O O O O Si Si Si O O O Si O O O O Si O O O O Si O O O O Si Si O O Si Si O O Si O O O O O Si Si Si Si O O O Si O O O Si O O Hf O O Hf O Hf O O O Hf O Hf O O O O Hf O Hf Hf Hf Hf O O O O O O Hf O O O Hf O Hf O O O O Hf O O Hf Hf O O O Hf O O Hf O Hf O O O Hf Hf O O O Hf Hf O O O O Hf O O O B O O Nb O O Nb Nb O Nb O Nb O O O B O O O O O Nb O O O", "tags": "10111001101101000101001001100010000101111001000010001111001111100101010121112212222122111221211121121122211112112222121221122112211122122111222111111111111111111111111111", "positions_angstrom": [[7.722, 2.374, 10.384], [5.072, 6.774, 6.699], [5.981, 5.872, 9.949], [8.844, 3.955, 12.13], [10.333, 6.952, 12.566], [7.881, 7.636, 6.362], [1.552, 8.604, 6.704], [6.913, 8.39, 11.142], [4.353, 5.76, 9.889], [4.148, 9.952, 6.537], [7.232, 10.029, 11.065], [3.871, 7.258, 10.345], [2.979, 3.093, 6.606], [4.16, 4.432, 13.845], [3.766, 5.393, 8.429], [9.77, 1.144, 8.794], [4.413, 2.364, 6.838], [4.364, 0.056, 11.939], [8.202, 1.289, 9.198], [3.948, 4.693, 11.06], [1.189, 4.68, 8.188], [5.832, 3.13, 6.53], [0.077, 0.147, 13.106], [2.469, 7.542, 7.569], [9.342, 5.638, 5.641], [1.074, 6.248, 11.808], [9.535, 9.895, 14.124], [9.357, 4.074, 6.088], [6.7, 7.83, 8.554], [0.802, 9.751, 7.568], [1.021, 6.555, 10.195], [0.252, 5.694, 9.049], [4.373, 0.968, 5.99], [9.897, 6.681, 8.049], [2.63, 5.498, 6.106], [8.395, 6.626, 10.549], [3.447, 0.871, 8.991], [6.178, 3.99, 12.105], [0.536, 10.202, 10.385], [10.349, 8.966, 15.155], [0.923, 4.632, 12.034], [7.42, 2.819, 6.81], [1.883, 1.278, 8.808], [4.983, 6.494, 12.588], [0.444, 3.66, 6.0], [4.423, 2.023, 8.426], [1.805, 4.212, 6.731], [0.62, 0.262, 8.807], [5.986, 0.21, 11.827], [3.784, 10.035, 8.13], [9.432, 7.019, 6.509], [6.34, 7.835, 6.976], [3.754, 1.039, 13.049], [9.984, 4.488, 9.884], [6.995, 7.133, 9.958], [2.391, 6.895, 12.47], [8.34, 2.939, 5.402], [7.462, 1.465, 7.743], [4.013, 9.021, 12.324], [3.73, 0.515, 10.534], [4.847, 4.853, 12.45], [10.238, 3.769, 11.312], [3.818, 7.47, 11.967], [3.541, 6.37, 7.154], [8.438, 3.956, 7.486], [7.373, 10.398, 9.508], [2.795, 9.296, 5.832], [7.505, 3.092, 11.881], [5.598, 9.187, 6.412], [8.681, 0.155, 11.499], [0.24, 7.899, 5.965], [10.268, 0.562, 11.561], [7.825, 3.101, 22.58], [8.44, 8.978, 13.351], [1.842, 8.189, 20.681], [3.944, 4.914, 20.956], [7.824, 10.102, 22.581], [3.986, 1.348, 23.077], [6.855, 7.285, 19.352], [1.321, 6.597, 24.172], [7.868, 1.35, 24.538], [10.353, 6.599, 22.779], [10.352, 3.098, 22.781], [3.011, 3.231, 20.363], [2.616, 4.847, 24.549], [1.321, 3.097, 24.173], [1.955, 4.704, 18.964], [6.748, 1.622, 20.276], [6.421, 5.509, 16.287], [7.868, 4.849, 24.536], [6.575, 3.096, 24.167], [3.878, 8.013, 20.909], [9.238, 4.848, 23.065], [7.844, 10.167, 20.418], [1.869, 3.378, 17.493], [7.668, 3.405, 20.39], [0.175, 1.347, 24.593], [4.117, 3.014, 18.62], [0.298, 6.907, 20.244], [5.429, 1.346, 24.598], [2.588, 2.726, 14.241], [3.901, 1.521, 20.916], [1.321, 10.096, 24.173], [0.174, 4.848, 24.595], [2.575, 6.601, 22.591], [5.742, 0.864, 17.451], [10.488, 1.071, 19.147], [9.162, 4.736, 21.022], [5.435, 4.08, 17.233], [10.351, 10.097, 22.782], [0.235, 8.038, 17.523], [1.654, 2.195, 19.292], [5.099, 10.097, 22.786], [6.575, 6.596, 24.166], [2.616, 1.35, 24.55], [5.428, 8.346, 24.598], [5.106, 6.419, 20.237], [9.238, 1.348, 23.065], [8.096, 8.169, 16.839], [2.573, 3.102, 22.59], [7.826, 6.601, 22.58], [8.479, 6.509, 20.356], [3.442, 0.909, 15.416], [2.616, 8.35, 24.547], [3.988, 8.347, 23.076], [8.849, 10.315, 18.538], [0.663, 6.232, 18.416], [5.428, 4.847, 24.598], [7.867, 8.349, 24.535], [5.997, 9.73, 19.892], [5.066, 0.85, 19.386], [6.43, 7.104, 17.355], [0.174, 8.346, 24.595], [5.099, 3.097, 22.786], [3.351, 4.02, 16.096], [6.575, 10.096, 24.167], [9.239, 8.347, 23.065], [4.894, 5.882, 18.343], [9.129, 5.682, 18.484], [6.67, 5.146, 20.636], [5.1, 6.596, 22.784], [3.986, 4.847, 23.077], [2.573, 10.103, 22.591], [0.66, 0.023, 17.376], [2.343, 7.595, 18.799], [3.365, 3.756, 14.726], [6.01, 0.203, 14.971], [0.106, 2.391, 17.314], [2.05, 9.268, 17.74], [0.055, 2.154, 11.34], [1.205, 9.835, 19.824], [4.694, 10.248, 16.352], [7.143, 1.727, 15.005], [5.326, 8.513, 16.61], [8.479, 7.255, 12.464], [2.867, 9.014, 16.172], [9.16, 3.763, 17.48], [7.669, 6.194, 13.512], [8.756, 0.309, 15.285], [9.336, 1.072, 20.893], [3.241, 1.504, 14.223], [7.138, 3.734, 18.278], [5.837, 2.86, 15.597], [3.565, 10.368, 18.218], [7.453, 2.072, 13.19], [9.257, 2.862, 19.167], [9.482, 9.33, 16.856], [8.818, 8.442, 20.934], [8.399, 2.956, 15.996], [0.391, 4.765, 16.916]]}, "structure_after_r2SCAN": {"cell_angstrom": [10.5, 10.5, 30.0], "elements": "O O O O O O Si O Si Si Si O O O O O Si Si Si O O O O O O Si Si Si O O O Si O O O O Si O O O O Si O O O O Si Si O O Si Si O O Si O O O O O Si Si Si Si O O O Si O O O Si O O Hf O O Hf O Hf O O O Hf O Hf O O O O Hf O Hf Hf Hf Hf O O O O O O Hf O O O Hf O Hf O O O O Hf O O Hf Hf O O O Hf O O Hf O Hf O O O Hf Hf O O O Hf Hf O O O O Hf O O O B O O Nb O O Nb Nb O Nb O Nb O O O B O O O O O Nb O O O", "tags": "10111001101101000101001001100010000101111001000010001111001111100101010121112212222122111221211121121122211112112222121221122112211122122111222111111111111111111111111111", "positions_angstrom": [[7.813, 2.342, 10.389], [5.072, 6.774, 6.699], [6.073, 5.813, 9.881], [9.018, 3.909, 12.126], [10.418, 6.517, 12.634], [7.881, 7.636, 6.362], [1.552, 8.604, 6.704], [6.993, 8.31, 11.114], [4.448, 5.699, 9.854], [4.148, 9.952, 6.537], [7.294, 9.94, 11.019], [3.95, 7.181, 10.321], [2.979, 3.093, 6.606], [4.36, 4.23, 13.698], [3.766, 5.393, 8.429], [9.77, 1.144, 8.794], [4.413, 2.364, 6.838], [4.425, -0.008, 11.924], [8.202, 1.289, 9.198], [4.122, 4.588, 10.996], [1.189, 4.68, 8.188], [5.832, 3.13, 6.53], [0.291, 0.02, 12.978], [2.469, 7.542, 7.569], [9.342, 5.638, 5.641], [1.199, 6.063, 11.78], [9.94, 9.577, 13.998], [9.357, 4.074, 6.088], [6.7, 7.83, 8.554], [0.802, 9.751, 7.568], [1.042, 6.52, 10.203], [0.252, 5.694, 9.049], [4.373, 0.968, 5.99], [9.897, 6.681, 8.049], [2.63, 5.498, 6.106], [8.48, 6.558, 10.436], [3.447, 0.871, 8.991], [6.369, 3.881, 12.088], [0.563, 10.101, 10.313], [10.997, 8.616, 14.746], [1.168, 4.428, 11.851], [7.42, 2.819, 6.81], [1.883, 1.278, 8.808], [5.067, 6.406, 12.541], [0.444, 3.66, 6.0], [4.423, 2.023, 8.426], [1.805, 4.212, 6.731], [0.62, 0.262, 8.807], [6.029, 0.149, 11.711], [3.784, 10.035, 8.13], [9.432, 7.019, 6.509], [6.34, 7.835, 6.976], [3.942, 0.853, 13.204], [10.014, 4.447, 9.86], [7.062, 7.094, 9.922], [2.477, 6.781, 12.437], [8.34, 2.939, 5.402], [7.462, 1.465, 7.743], [4.071, 8.943, 12.26], [3.718, 0.539, 10.566], [5.044, 4.766, 12.362], [10.362, 3.666, 11.238], [3.896, 7.383, 11.94], [3.541, 6.37, 7.154], [8.438, 3.956, 7.486], [7.437, 10.361, 9.476], [2.795, 9.296, 5.832], [7.699, 2.996, 11.92], [5.598, 9.187, 6.412], [8.747, 0.008, 11.493], [0.24, 7.899, 5.965], [10.319, 0.454, 11.502], [8.887, 2.327, 22.188], [8.815, 8.696, 13.243], [2.9, 7.364, 20.29], [4.977, 4.139, 20.566], [8.886, 9.328, 22.189], [5.048, 0.573, 22.686], [7.921, 6.539, 19.074], [2.383, 5.822, 23.781], [8.931, 0.575, 24.146], [11.415, 5.824, 22.387], [11.414, 2.324, 22.389], [4.023, 2.462, 19.94], [3.678, 4.073, 24.157], [2.383, 2.322, 23.781], [2.944, 3.809, 18.548], [7.814, 0.834, 19.927], [7.448, 4.969, 16.116], [8.93, 4.074, 24.144], [7.638, 2.322, 23.775], [4.936, 7.266, 20.537], [10.3, 4.073, 22.673], [8.865, 9.388, 20.048], [2.782, 2.455, 16.966], [8.709, 2.642, 20.046], [1.237, 0.572, 24.201], [5.318, 2.269, 18.379], [1.37, 6.094, 19.804], [6.491, 0.572, 24.206], [3.018, 2.526, 14.621], [4.955, 0.742, 20.499], [2.384, 9.322, 23.781], [1.236, 4.074, 24.203], [3.637, 5.826, 22.199], [6.751, 0.264, 16.895], [11.456, 0.367, 18.746], [10.232, 3.958, 20.635], [6.365, 3.604, 17.084], [11.413, 9.322, 22.39], [1.335, 7.221, 17.002], [2.722, 1.335, 18.776], [6.161, 9.322, 22.394], [7.637, 5.821, 23.774], [3.678, 0.576, 24.158], [6.49, 7.571, 24.206], [6.204, 5.681, 20.013], [10.301, 0.573, 22.674], [9.111, 7.391, 16.583], [3.636, 2.327, 22.198], [8.888, 5.826, 22.188], [9.586, 5.743, 19.965], [3.984, 0.739, 15.667], [3.678, 7.575, 24.155], [5.05, 7.572, 22.684], [9.892, 9.526, 18.205], [1.767, 5.383, 17.988], [6.49, 4.072, 24.206], [8.93, 7.574, 24.143], [7.085, 9.005, 19.289], [6.15, 0.2, 18.932], [7.336, 6.582, 17.105], [1.236, 7.571, 24.203], [6.162, 2.322, 22.394], [4.283, 3.807, 16.082], [7.638, 9.321, 23.776], [10.301, 7.572, 22.673], [5.837, 5.351, 18.098], [10.205, 4.916, 18.105], [7.723, 4.365, 20.322], [6.162, 5.822, 22.392], [5.048, 4.072, 22.685], [3.636, 9.328, 22.199], [1.66, -0.75, 17.037], [3.391, 6.827, 18.381], [3.94, 3.591, 14.788], [6.409, -0.204, 14.398], [0.948, 1.583, 16.861], [3.08, 8.555, 17.44], [0.092, 2.044, 11.263], [2.28, 9.0, 19.403], [5.517, 9.634, 15.915], [7.684, 1.238, 14.895], [6.344, 8.006, 16.161], [8.62, 7.01, 12.388], [3.818, 8.504, 15.747], [10.091, 3.054, 17.1], [7.608, 6.096, 13.399], [9.195, -0.179, 15.23], [10.388, 0.307, 20.506], [3.671, 1.271, 14.464], [8.125, 3.052, 18.001], [6.443, 2.439, 15.425], [4.614, 9.622, 17.882], [7.798, 1.876, 13.111], [10.264, 2.124, 18.787], [10.52, 8.518, 16.587], [9.914, 7.674, 20.551], [9.132, 2.44, 15.638], [1.354, 3.956, 16.512]]}, "run_times": ["melt and quench of 2 cells with the learned potential PET-MAD, 64 runs (170 atoms): 2,084 to 5,626 s each on 4 vCPUs (AMD EPYC, Intel Xeon).", "r²SCAN relaxation, 126 runs (170 atoms): 123 to 1,141 s each on 16 vCPUs (AMD EPYC, Intel Xeon).", "HSE06 single point, 4 runs (170 atoms): 560 to 1,243 s each on 16 vCPUs (Intel Xeon)."]}